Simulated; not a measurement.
{"formula": "Ta4NiGe", "space_group": "P4/mcc", "property": "plasma frequency and Fermi velocity", "method": {"name": "r²SCAN", "program": "The DFT code and BoltzTraP2 26.3.1", "known_error": "In our tests on 28 metals, its plasma frequencies missed the measured ones by 13% in the median and were mostly too high, most of all in the magnets Fe and FeSn, at 1.7 and 2.6 times the measured."}, "notes": ["BoltzTraP2 interpolated the bands from 1716 irreducible k-points. The sums over the Fermi surface are at 300 K, without spin–orbit coupling. The plasma frequency is Drude's, unscreened. All electrons are taken to have one mean free path λ, which isn't calculated. Correlations that make electrons heavier are left out."], "structure": {"cell": {"a": 6.254, "c": 4.952}, "sites": [["Ta", "8m", 0.148, 0.332, 0], ["Ni", "2a", 0, 0, 0.25], ["Ge", "2c", 0.5, 0.5, 0.25]], "relaxed_in": "r²SCAN", "starting_structure": "a calculated one, made by putting other elements into a structure from the Materials Project or the Crystallography Open Database and relaxing it with the learned potential PET-OMat"}, "values": {"plasma_frequency_eV": 2.48, "rms_fermi_velocity_1e5_m_per_s": 2.48, "resistivity_times_mean_free_path_1e-16_ohm_m2": 22.1, "lowest_plasma_frequency_eV": 2.03, "highest_plasma_frequency_eV": 3.19, "resistivity_times_mean_free_path_along_best_axis_1e-16_ohm_m2": 14.8, "resistivity_times_mean_free_path_along_worst_axis_1e-16_ohm_m2": 29.2}, "ground_state": {"method": "r²SCAN", "program": "dft", "energy_above_hull_meV_per_atom": 45, "magnetic_order": "none"}, "notes_on_the_results": {"notes": ["The plasma frequency is 2.03 eV in the ab plane and 3.19 along c, with a root mean square of 2.48. On their own k-mesh, these sums have 0.62 states per eV and atom at the Fermi level.", "The resistivity times λ is 29.2 × 10⁻¹⁶ Ω m² in the ab plane and 14.8 along c, with a harmonic mean of 22.1.", "The remaining notes are on the crystal's structure and ground state.", "The crystal lies 45 meV per atom above another structure of this formula, one built by analogy with a form of Ta₄CoNi, in space group I422."]}, "run_times": {"this_property": ["r²SCAN single point with band energies (12 atoms, 250 k-points, bands at 54 k-points): 16 s on 4 vCPUs (AMD EPYC).", "r²SCAN single point with band energies, 9 runs (12 atoms, 250 k-points): from 11 s (bands at 320 k-points) to 46 s (bands at 273 k-points) on 16 vCPUs, summing to 3.0 min.", "BoltzTraP2, band interpolation and Boltzmann transport, 5 runs (12 atoms, 8 bands): from 3 s (54 irreducible k-points) to 25 s (1,716 irreducible k-points) on 4 vCPUs (AMD EPYC), summing to 43 s.", "Together these used 52 vCPU-minutes."]}}